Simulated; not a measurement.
{"formula": "(NH4)2OsBr6", "space_group": "I4/mmm", "property": "relaxed structure and formation energy", "method": {"name": "r²SCAN+rVV10", "program": "dft", "known_error": "On molecular and organic crystals with hydrogen in our tests, none with a Hubbard U, it put 14 formation energies 0.1 eV per atom below their measured enthalpies, and made volumes 5% too small, on average. Its competing phases and elements may have used any of our builds. Put on one zero, their energies agreed within 0.13 meV per atom in nine of ten, but about one magnetic run in fifty ended in another state."}, "notes": ["A learned potential took the relaxation's first steps, and DFT finished it. No distortion of lower symmetry was looked for, except any that an order of spins or orbitals brings, so the crystal may be unstable against one.", "The values with spin–orbit coupling rest on a further run, with no atom moved and the spins started along c. All the others leave it out.", "The hull is built from a list of measured and predicted phases of these elements, in the same method. Most of those were relaxed by a learned potential and then loosely by DFT, which in a few left the potential's cell as it was.", "In our tests the cohesive energies of 22 transition metals missed by 0.4 eV per atom on average, and a compound carries its elements' errors in proportion.", "The formation energy leaves out zero-point energy, which matters with so much hydrogen, and in our tests those of compounds rich in N–H bonds lay 0.06 to 0.19 eV per atom below their measured enthalpies.", "The cohesive energy is relative to free atoms, and not to free molecules.", "A label such as Br1 counts that element's sites, in the structure's order.", "Our list of phases has no other structure of this formula, so none was compared.", "Its gap is called direct or indirect in the zone of the magnetic cell, which is twice as large as the crystal's primitive cell and folds its bands.", "Without a U, the gap in r²SCAN+rVV10 of a compound with moments on an open d shell can be several times too narrow.", "With spin–orbit coupling a gap in r²SCAN+rVV10 is usually too narrow, so it needn't be nearer the real one than the gap without.", "The magnetic orders were compared without spin–orbit coupling, which is strong on Os, and can change which is lowest.", "r²SCAN+rVV10 can choose the wrong magnetic order, or give one to a crystal that really has none."], "caution": "Some of these results are doubtful; see the notes after them.", "values": {"formation_energy_eV_per_atom": -0.502, "energy_above_hull_meV_per_atom": 0, "cohesive_energy_eV_per_atom": 3.19, "band_gap_eV": 0.25, "gap_is_direct": false, "least_direct_gap_eV": 0.35, "density_g_per_cm3": 4.33, "volume_Å3_per_atom": 15.94, "magnetic_order": "antiferromagnetic", "kind_of_order_is_decided_in_this_method": false, "net_moment_μB_per_formula_unit": 0.0, "formation_energy_with_spin_orbit_eV_per_atom": -0.501, "band_gap_with_spin_orbit_eV": 0.0, "dimensions_of_bonding": 0, "is_polar": false, "nearest_neighbours_Å": {"N–H": 1.03, "Os–Br": 2.46}, "neighbours": {"N": "4 H at 1.03 Å", "H": "1 N at 1.03 Å, facing 2 Br at 2.85 Å (N–H···Br 130°)", "Os": "6 Br (2 at 2.46 and 4 at 2.51 Å) [OsBr₆ octahedron]", "Br1": "1 Os at 2.46 Å", "Br2": "1 Os at 2.51 Å"}, "lowest_mixture_of_other_formulas": [{"formula": "NH4Br", "space_group": "P-43m", "share_of_atoms": 0.706, "formation_energy_eV_per_atom": -0.6, "structure_is_from": "the Materials Project"}, {"formula": "OsBr4", "space_group": "Cmmm", "share_of_atoms": 0.294, "formation_energy_eV_per_atom": -0.218, "structure_is_by_analogy": true}], "energy_above_that_mixture_meV_per_atom": -15}, "structure": {"cell": {"a": 7.435, "c": 9.803}, "sites": [["N", "4d", 0, 0.5, 0.25], ["H", "16n", 0, 0.3878, 0.3109], ["Os", "2a", 0, 0, 0], ["Br", "4e", 0, 0, 0.2507], ["Br", "8h", 0.2383, 0.2383, 0]], "relaxed_in": "r²SCAN+rVV10", "before_relaxation": {"source": "a calculated one, made by putting other elements into a structure from the Materials Project or the Crystallography Open Database and relaxing it with the learned potential PET-OMat", "space_group": "Fm-3m", "cell": {"a": 10.518}, "sites": [["N", "8c", 0.25, 0.25, 0.25], ["H", "32f", 0.3067, 0.3067, 0.3067], ["Os", "4a", 0, 0, 0], ["Br", "24e", 0.2372, 0, 0]]}}, "notes_on_the_results": {"notes": ["The crystal's relaxation began in space group Fm-3m with 17 atoms in the primitive cell, and didn't keep that symmetry.", "The strongest bonds, judged by their lengths, form separate OsBr₆ and NH₄ groups, and the shortest contact between those is H–Br at 2.85 Å. Between atoms other than H it is N–Br at 3.60 Å.", "The formation energy is relative to N₂ molecules, H₂ molecules, hcp Os and solid Br₂.", "The magnetic order is undecided, since the states that were compared may fill their orbitals differently.", "Against the structure on which the magnetic orders were first compared, the lowest one's relaxation strains the crystal by up to 4.4% and shifts atoms by up to 0.08 Å.", "With spin–orbit coupling any gap is at most 0.03 eV."]}, "run_times": {"relaxation_and_ground_state": ["r²SCAN+rVV10 single point, 9 runs (17 atoms): from 8 s (5×5×5 k-mesh, light settings) to 27 s (4×4×4 k-mesh, spin-polarised, light settings) on 4 vCPUs (Intel Xeon), summing to 2.6 min.", "r²SCAN+rVV10 single point, 3 runs (34 atoms, 64 k-points, spin-polarised, light settings): 9 to 13 s each on 16 vCPUs (Intel Xeon), summing to 31 s.", "r²SCAN+rVV10 relaxation, 8 runs (spin-polarised): from 7 s (17 atoms, 7×7×7 k-mesh, 2 steps) to 58 s (34 atoms, 245 k-points, 6 steps) on 16 vCPUs (Intel Xeon), summing to 3.0 min.", "r²SCAN+rVV10 single point with band energies, 3 runs (34 atoms, spin-polarised): from 7 s (36 k-points, bands at 12 k-points) to 37 s (72 k-points, bands at 29 k-points) on 16 vCPUs (Intel Xeon), summing to 67 s.", "r²SCAN+rVV10+SOC single point with band energies (34 atoms, 36 k-points, bands at 12 k-points): 47 s on 16 vCPUs (Intel Xeon).", "Together these used 97 vCPU-minutes."]}}